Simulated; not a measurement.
{"formula": "SnO2", "space_group": "Pbcn", "property": "refractive index and optical absorption", "method": {"name": "r²SCAN by independent particles, moved to HSE06's gap, without excitons, local fields, phonons or spin–orbit coupling", "program": "dft", "known_error": "In our tests on 54 crystals with direct gaps over 1.2 eV, it missed the refractive index measured below the gap by 3% on average, while Abbe numbers were about a quarter too high, and absorption near the edge was often only half the measured."}, "notes": ["The onsets share the error of HSE06's gap. In our tests on 31 oxides and halides of Zn, Cd, Ga, In, Ge, Sn or Sb, HSE06's gap was nearly always narrower than the measured one, by 0.55 eV on average.", "The remaining notes are on the crystal's structure and ground state.", "A real form can lie above another if it is made at high pressure or temperature. DFT can also misrank two forms, as r²SCAN puts rutile above anatase, and hcp Co above bcc.", "The gap of an oxide of Zn, Cd, In or tetravalent Sn in r²SCAN is often half the real one."], "values": {"refractive_index_at_long_wavelengths": 1.94, "electronic_permittivity": 3.78, "refractive_index_at_589_nm": 1.99, "refractive_index_at_589_nm_by_polarisation": {"along a": 1.96, "along b": 1.98, "along c": 2.01}, "birefringence_at_long_wavelengths": 0.049, "birefringence_at_589_nm": 0.045, "abbe_number": 29, "onset_of_direct_absorption_at_1_per_μm_eV": 3.44, "onset_above_band_gap_eV": 0.43, "onset_of_direct_absorption_at_10_per_μm_eV": 4.83, "direct_absorption_at_589_nm_per_μm": 0, "efficiency_of_an_ideal_solar_cell_0.5_μm_thick_by_direct_absorption_percent": 1.5}, "measured": ["Measured on SnO2 (rutile, P42/mnm): electronic permittivity 3.92 (low temperature).", "Measured on SnO2 (rutile, P42/mnm): electronic permittivity 4 (directional average).", "Measured on SnO2 (rutile, P42/mnm): refractive index 2.006.", "Measured on SnO2 (rutile, P42/mnm): refractive index 2.09 (single crystal, at 350 nm, in the basal plane).", "Measured on SnO2 (cassiterite, P42/mnm): refractive index 2.093 (single crystal, at 589 nm, along c).", "Measured on SnO2 (P42/mnm): refractive index 2 (at 589 nm).", "Measured on SnO2 (cassiterite (rutile type), P42/mnm): refractive index 2.001 (at 589 nm, in the basal plane).", "Measured on SnO2 (cassiterite, P42/mnm): refractive index 2.0911 (single crystal, at 589 nm, along c, yellow light).", "Measured on SnO2 (cassiterite, P42/mnm): refractive index 1.997 (single crystal, at 589 nm, in the basal plane, 298 K).", "Measured on SnO2 (cassiterite, P42/mnm): refractive index 2.0972 (single crystal, at 585 nm, along c).", "Measured on SnO2 (cassiterite (rutile), P42/mnm): size of the birefringence 0.097 (at 589 nm).", "Measured on SnO2 (cassiterite, P42/mnm): size of the birefringence 0.096 (at 589 nm, mean value, natural mineral)."], "structure": {"cell": {"a": 4.721, "b": 5.758, "c": 15.903}, "sites": [["Sn", "4c", 0, 0.0297, 0.25], ["Sn", "8d", 0.0028, 0.3476, 0.084], ["O", "8d", 0.2082, 0.3745, 0.5294], ["O", "8d", 0.2128, 0.0719, 0.3622], ["O", "8d", 0.2271, 0.3035, 0.1949]], "relaxed_in": "r²SCAN", "starting_structure": "a calculated one from the Materials Project"}, "ground_state": {"method": "r²SCAN", "program": "dft", "energy_above_hull_meV_per_atom": 11, "magnetic_order": "none"}, "notes_on_the_results": {"notes": ["Every transition is moved up by 1.07 eV, which makes the least direct gap 3.02 eV, as in HSE06. That is also its band gap.", "The transition across r²SCAN's least direct gap, at Γ, is forbidden or nearly so: its Kane energy 2|p|²/m is under 0.01 eV. The first transition at that point whose mean Kane energy is 1 eV or more lies 0.31 eV higher.", "Direct absorption that is under 1 per μm, but can still matter in a thick piece, begins at the least direct gap of 3.02 eV.", "Some polarisation reaches 1 per μm at 3.35 eV, and at 3.71 eV all of them do, a spread of 0.36 eV. By axis, it is first reached at 3.35 eV along a, 3.71 eV along b and 3.61 eV along c.", "Up to 10 eV, the mean ε₂, smoothed, has a peak of 3.5 at 8.6 eV.", "Sunlight (AM1.5G) offers 1.8 mA/cm² above the band gap of 3.02 eV, of which a film 500 nm thick on a mirror, with no reflection at its front, absorbs 0.6. With only the radiative loss of a perfect absorber with that gap, a film's efficiency would be 1.5%.", "The remaining notes are on the crystal's structure and ground state.", "The crystal lies 11 meV per atom above another structure of this formula, one from the Materials Project in space group P4_2/mnm."]}, "run_times": {"this_property": ["HSE06 single point (36 atoms, 30 k-points): 30 s on 16 vCPUs (AMD EPYC).", "r²SCAN single point with independent-particle optics, 2 runs (36 atoms, 40 k-points): 33 s (1 k-point for the optics, 49 empty bands) and 18 min (98 empty bands) on 4 vCPUs (AMD EPYC).", "Together these used 83 vCPU-minutes."]}}